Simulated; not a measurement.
{"formula": "Sr2Pd6InSb", "space_group": "C2/m", "property": "optical response and colour of a metal", "method": {"name": "r²SCAN", "program": "dft", "known_error": "In our tests on 21 metals, its reflectance near 633 nm missed the measured one by 4 percentage points in the median, but by 19 to 28 in copper, TiN and AuAl₂, and in an earlier test by 38 in VN."}, "notes": ["The spectrum is that of independent particles, without local fields or spin–orbit coupling. The free electrons' damping isn't calculated, but taken as 0.1 eV. The transitions between bands are smeared by 0.1 eV, and their lifetimes, which would smooth peaks and dips, are left out.", "A reflectance is a flat surface's at normal incidence, and the colour is that of its mirror reflection in daylight. They and ε are means over polarisations. The film is free-standing and has that mean ε, and the sunlight is AM1.5G. The sphere is far smaller than the wavelength, and a value for a range is a mean over photon energy.", "The lowest plasmon is taken as the first energy at which ε₁ rises through zero with an ε₂ under 2, or under 5 if that zero is sharp. The strongest peak of energy loss can lie far higher. Over 8 eV ε₁ often grazes zero, so the plasmon can be many eV wide, and another zero could have counted. Its energy hasn't been tested against measurement."], "values": {"unscreened_plasma_energy_of_free_electrons_eV": 3.02, "least_unscreened_plasma_energy_over_polarisations_eV": 2.53, "polarisation_of_plasmon_and_onset": "in the direction in which the crystal conducts best", "lowest_plasmon_eV": 8.92, "interband_onset_eV": null, "reflectance_percent": {"450 nm": 53, "550 nm": 53, "633 nm": 51, "650 nm": 51}, "permittivity_at_633_nm": {"ε1": 0.33, "ε2": 17}, "interband_ε2": {"0.5 eV": 43, "0.75 eV": 36, "1 eV": 29, "1.25 eV": 19, "1.5 eV": 20, "2 eV": 18, "3 eV": 9.8, "5 eV": 3.8}, "colour_CIELAB": {"L*": 78, "a*": 0, "b*": 0, "C*": 1}, "sunlight_absorbed_by_an_opaque_piece_percent": 45, "daylight_through_a_10_nm_film_percent": 27, "width_of_hyperbolic_range_eV": 0.0, "absorption_of_a_small_sphere_in_water_um2_per_um3": {"400 to 700 nm": 20, "700 to 1350 nm": 6.7}, "mean_interband_ε2_from_800_to_2500_nm": 28}, "structure": {"cell": {"a": 12.593, "b": 5.603, "c": 9.08, "beta": 134.86}, "sites": [["Sr", "4i", 0.4657, 0, 0.2145], ["Pd", "4i", 0.1558, 0, 0.404], ["Pd", "8j", 0.2453, 0.2539, 0.7366], ["In", "2a", 0, 0, 0], ["Sb", "2c", 0, 0, 0.5]], "relaxed_in": "r²SCAN", "starting_structure": "a calculated one from the Alexandria database"}, "ground_state": {"method": "r²SCAN", "program": "dft", "energy_above_hull_meV_per_atom": 104, "magnetic_order": "none"}, "notes_on_the_results": {"notes": ["The free electrons' plasma energy is 3.02 eV (3.3 at 23° from a, 3.2 along b and 2.5 at 21° from c). The plasmon is given for light polarised in the direction in which the crystal conducts best. That polarisation's ε₁ first rises through zero at 7.09 eV, but with an ε₂ of 2.6 that is too damped to count as a plasmon. With such a loss a zero counts only if its width is under a fifth of its energy, and this one's width is 3.29 eV. The lowest zero that is sharp, or has little loss, is the plasmon at 8.92 eV.", "For light polarised in the direction in which the crystal conducts best, the ε₂ of the transitions between bands is already over 1 at 0.3 eV, the lowest energy that is looked at, so no onset is given. A clear window, in which it stays under 1 just above the plasmon, is looked for only where the plasmon lies under 5 eV.", "At 633 nm, by axis, ε is −1.7 + 18i at 21° from c, 1.0 + 19i at 66° from a and 1.6 + 15i along b. Depending on the polarisation, the reflectance runs from 47 to 54%, a contrast of 7 points.", "The absorption of a small sphere of it in water has no strong, clear peak between 0.5 and 5 eV, but rises to 86 μm² per μm³ by 5 eV. The sphere's plasmon needs ε₁ near −3.5 and a small ε₂.", "From 5.42 eV to 8 eV, the highest that is looked at, ε₁ is negative for one polarisation and positive for another, and that is the widest of several such stretches. But to count as hyperbolic it has to be larger in size than ε₂ in both, and no such range is 0.05 eV wide. Within that stretch it comes nearest at 6.08 eV, where ε is −1.0 + 3.6i perpendicular to the bc plane and 0.80 + 2.9i along c."]}, "run_times": {"this_property": ["r²SCAN single point with independent-particle optics (10 atoms, 256 k-points, 128-point k-mesh for the optics, 183 bands, k·p interpolation between the k-points): 6.3 min on 4 vCPUs (Intel Xeon)."]}}